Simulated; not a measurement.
{"formula": "K3NaTh2O6", "space_group": "C2/c", "property": "point defect", "of": {"defect": "Mg on Na's site"}, "method": {"name": "HSE06 supercell at one k-point, with the atoms held where r²SCAN left them after a search in PBEsol, and corrected for its size", "program": "VASP 6.6.1, with our DFT code for the band gap and the permittivities, and pydefect 0.10.1 for the correction"}, "notes": ["Charges from +1 to −1 were calculated, in a supercell of 72 atoms whose images lie 10.9 Å apart. There, at one mean-value k-point, away from Γ, VASP relaxed twelve defect structures with PBEsol, and then, with r²SCAN, the best at each charge that the defect held. A relaxation stops, often at its first step in the second functional, once it is predicted to gain under 4 meV more in the first or 8 meV in the second, and that gain is counted. One that runs out of steps may have up to 50 meV left. The size correction (after Kumagai and Oba) uses a static permittivity of 8.9 to 14.8 by axis.", "This Mg has its usual valence at a charge of +1, so at −1 the last electrons may be trapped on the host's atoms beside it, or lie in its own 3s shell. Only the nearest neighbours are listed, so longer bonds may be left out.", "The remaining notes are on the crystal's structure and ground state.", "The gap in r²SCAN is typically 20 to 30% too narrow, by our tests.", "With spin–orbit coupling a gap in r²SCAN is usually too narrow, so it needn't be nearer the real one than the gap without."], "caution": "Some of these results are doubtful; see the notes after them.", "values": {"host_band_gap_eV": 5.26, "stable_charges": null, "transition_levels": [{"charges": "+1/-1", "above_valence_band_eV": null, "below_conduction_band_eV": null}]}, "structure": {"cell": {"a": 6.292, "b": 10.904, "c": 12.613, "beta": 99.54}, "sites": [["K", "4c", 0.25, 0.25, 0], ["K", "8f", 0.2326, 0.0776, 0.4998], ["Na", "4e", 0, 0.9164, 0.25], ["Th", "4e", 0, 0.2506, 0.25], ["Th", "4e", 0, 0.5833, 0.25], ["O", "8f", 0.0991, 0.4166, 0.1517], ["O", "8f", 0.151, 0.2671, 0.6521], ["O", "8f", 0.1503, 0.0995, 0.1527]], "relaxed_in": "r²SCAN", "starting_structure": "a measured one from the Crystallography Open Database"}, "ground_state": {"method": "r²SCAN", "program": "our DFT code", "energy_above_hull_meV_per_atom": 3, "magnetic_order": "none"}, "notes_on_the_results": {"notes": ["VASP then ran HSE06 on two of the defect's structures and on the perfect cell, with the atoms held. Those are the states that were stable in r²SCAN or might become so, and the hybrid hasn't tested any other charge. The valence-band top is the perfect cell's highest level, moved by r²SCAN's step from its k-point to the true top, and the gap of 5.3 eV is HSE06's by our DFT code. These values leave out spin–orbit coupling, which narrows the ground state's gap by 0.22 eV.", "As the Fermi level rises through the gap, the defect's charge seems to go from +1 to −1. (+1/−1) isn't settled: at a charge of 0, the search for a trapped electron found only one that has at most a quarter of its orbital on any one atom, and whose depth this method can't give. Such a carrier can still be a small polaron that one atom shares with its neighbours. By r²SCAN or r²SCAN+rVV10, with the self-interaction taken out, most that we examined had over two thirds of their orbital on seven atoms. Whatever that state's energy, the charges +1 and −1 cross 5.05 eV above the valence-band top and 0.21 eV below the conduction-band bottom, so the donor level is at least that deep. The charge of −1 may not be stable at all, since the state at a charge of 0 may lie lower.", "Counting from the valence-band top, the study from r²SCAN's energies, in the same gap, has (+1/−1) unsettled at 5.10 eV. Not all of that study's levels are settled.", "At a charge of +1, it has 6 O at 2.08 to 2.79 Å, where Na had 6 O at 2.61 Å, and lies 0.3 Å off the site. At a charge of −1, it has 3 O at 2.16 to 2.26 Å, where Na had 6 O at 2.61 Å (of which 3 O are now 3.28 to 3.47 Å away), and lies 0.5 Å off the site.", "HSE06 often makes so wide a gap too narrow, by a few tenths of an eV or, in the widest, by over 2 eV, so levels may lie further from one edge or both than is given, and one just inside the true gap may be missed."], "on_the_method": {"known_error": "Twenty donors' levels were 0.13 eV from measured ones on average, but the eight deeper than 0.1 eV were 0.3 off and the worst 1.2."}}, "run_times": {"this_property": ["Our DFT code, r²SCAN single point (24 atoms, 30 k-points): 11 s on 4 vCPUs (AMD EPYC).", "Our DFT code, HSE06 single point with band energies (24 atoms, 12 k-points, bands at 1 k-point): 1.8 min on 16 vCPUs (Intel Xeon).", "Our DFT code, r²SCAN single point with band energies (24 atoms, 50 k-points, bands at 4 k-points): 15 s on 16 vCPUs (Intel Xeon).", "Our DFT code, r²SCAN DFPT Γ-point phonons, permittivity and Born charges with their ground state (24 atoms, 30 k-points, further k-points of its own for the field's response): 64 s on 16 vCPUs (AMD EPYC).", "pydefect, finite-size charge corrections, 24 runs: 2 to 4 s each on 4 vCPUs, summing to 60 s.", "Its runs, timed or not, include those on the perfect crystal, and the semilocal search for the defect's structures."]}}